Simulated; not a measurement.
{"formula": "CsAsF4", "space_group": "P2_1", "property": "spontaneous polarisation and its reversal", "method": {"name": "r²SCAN, by the Berry phase along a path from a relaxed non-polar structure, at 0 K", "program": "The DFT code, with our own scripts for that structure, the path, the branch and the barrier", "known_error": "No measurement tests this route's polarisation, but those of 22 ferroelectric phases were typically 28% from the measured ones in our tests."}, "notes": ["The polarisation by this route is the change from the reference, a non-polar structure halfway to the reversed crystal, on the one branch that the Berry phase follows over 10 points of a path from there to the crystal, which are interpolated and not relaxed. It is the charge that this route carries, and one that moves other atoms, or turns whole molecules, can give another size or the opposite sign.", "The reference was relaxed with its symmetry held, and is given with its own axes, origin and order of sites.", "Of six far references that were found, DFT was given only the one that a learned potential, PET-OMat, chose after relaxing each itself. No value here is the potential's.", "References were sought only in the crystal's primitive cell. An antipolar order that needs a larger cell wasn't tried, and could lie far lower, even below the crystal.", "The remaining notes are on the crystal's structure and ground state.", "The gap of a halide in r²SCAN is typically 25 to 35% too narrow, by our tests."], "caution": "Some of these results are doubtful; see the notes after them.", "structure": {"cell": {"a": 6.611, "b": 4.809, "c": 8.495, "beta": 111.87}, "sites": [["Cs", "2a", 0.0985, 0, 0.282], ["As", "2a", 0.4565, 1.0081, 0.8086], ["F", "2a", 0.1544, -0.0049, 0.6623], ["F", "2a", 0.233, 0.4756, 0.0892], ["F", "2a", 0.4529, 0.6437, 0.7804], ["F", "2a", 0.4963, 0.586, 0.3769]], "relaxed_in": "r²SCAN", "starting_structure": "a measured one from the Crystallography Open Database"}, "values": {"spontaneous_polarisation_μC_per_cm2": null, "switching_barrier_upper_bound_meV_per_atom": 20.0, "polar_well_depth_upper_bound_meV_per_atom": 9.9, "ideal_switching_field_upper_bound_MV_per_cm": null, "polarisation_by_this_route_μC_per_cm2": 6.9, "its_components_along_the_axes_μC_per_cm2": {"b": 6.9}, "quanta_between_branches_μC_per_cm2": {"b": 30.7}, "shifts_along_the_polarisation_Å": {"Cs": 0.36, "As": 0.4, "F1": 0.34, "F2": 0.24, "F3": -0.21, "F4": -0.37}, "reference_band_gap_eV": 5.02, "reference_energy_above_the_crystal_meV_per_atom": 9.9, "reference_structure": {"space_group": "P2_1/m", "cell": {"a": 6.323, "b": 5.464, "c": 7.456, "beta": 108.05}, "sites": [["Cs", "2e", 0.128, 0.25, 0.2851], ["As", "2e", 0.3999, 0.25, 0.8415], ["F", "2e", 0.0925, 0.25, 0.6964], ["F", "2e", 0.7187, 0.25, 0.93], ["F", "4f", 0.4241, 0.0123, 0.6908]]}}, "ground_state": {"method": "r²SCAN", "program": "dft", "energy_above_hull_meV_per_atom": 0, "magnetic_order": "none"}, "notes_on_the_results": {"notes": ["Those differ slightly, which adds to the error of any difference between the runs, and can by itself fail a check.", "The polarisation is given as this route's and not as the crystal's, since another route gives a much larger one, and a strong field might favour that. On this route the covalently bonded groups keep their own atoms, while on that one they exchange atoms.", "The shifts of the crystal's sites run from the reference to the crystal, and are measured from the mean of the F atoms. The largest shift in any direction is 0.98 Å, of F.", "The path has a hump, 50% of the way from the crystal to the reference. It may be far smaller or absent on a better path, and another route could be easier. Without the hump, the barrier would be the reference's own height.", "No switching field is given, since on these unrelaxed paths it comes out higher for this route than for the one on which the groups exchange atoms.", "The path has a gap at every point that was calculated.", "Another reference, in space group P2_1/m, lies 64.8 meV per atom above the crystal. Its unrelaxed path's barrier is 64.8 meV per atom. By that route the polarisation would be 23.8 μC/cm² along −b, since other atoms end in other places, and so more or less charge is carried across the crystal.", "The search went on to far references, which take a large shear, or a shift of over 1.2 Å for some atom or 0.56 Å as a root mean square. Their paths' values are printed only for comparison, since a real crystal may well not switch by so long a route.", "A far one, in space group C222_1, lies 99.0 meV per atom above the crystal. Its unrelaxed path's barrier is 99.0 meV per atom, and it carries 8.5 μC/cm².", "References in which each separate covalent group keeps its own atoms were tried too."]}, "run_times": {"this_property": ["r²SCAN relaxation, 3 runs (12 atoms): from 14 s (40 k-points, 2 steps) to 30 s (36 k-points, 10 steps) on 4 vCPUs (AMD EPYC), summing to 69 s.", "r²SCAN relaxation (12 atoms, 50 k-points, 2 steps): 6 s on 16 vCPUs (AMD EPYC).", "r²SCAN single point, 2 runs (12 atoms): 15 s (144 k-points) and 18 s (180 k-points) on 4 vCPUs (AMD EPYC).", "r²SCAN relaxation, 2 runs (12 atoms, 36 k-points): 9 s (2 steps) and 46 s (13 steps) on 4 vCPUs (Intel Xeon).", "r²SCAN single point (12 atoms, 150 k-points): 25 s on 4 vCPUs (Intel Xeon).", "r²SCAN single point with band energies, 2 runs (12 atoms, 36 k-points): 12 s (bands at 26 k-points) and 24 s (bands at 101 k-points) on 4 vCPUs (Intel Xeon).", "r²SCAN single point with Berry-phase polarisation, 10 runs (12 atoms, 80 k-points): 29 to 38 s each on 4 vCPUs (Intel Xeon), summing to 5.7 min.", "r²SCAN single point with band energies, 2 runs (12 atoms): 9 s (50 k-points, bands at 98 k-points) and 10 s (40 k-points, bands at 74 k-points) on 16 vCPUs (AMD EPYC).", "r²SCAN single point with band energies, 4 runs (12 atoms): from 12 s (50 k-points, bands at 46 k-points) to 21 s (40 k-points, bands at 57 k-points) on 4 vCPUs (AMD EPYC), summing to 64 s.", "r²SCAN single point with Berry-phase polarisation, 18 runs (12 atoms): from 12 s (72 k-points) to 23 s (96 k-points) on 4 vCPUs (AMD EPYC), summing to 5.8 min.", "The learned potential PET-OMat, screening of polarisation-switching paths (12 atoms, 6 paths): 50 s on 4 vCPUs (AMD EPYC).", "Together these used 75 vCPU-minutes."]}}